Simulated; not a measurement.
{"formula": "MgPd6In", "space_group": "P-6m2", "property": "relaxed structure and formation energy", "method": {"name": "r²SCAN", "program": "dft", "known_error": "On alloys and other crystals with few anions or none in our tests, it missed measured formation enthalpies by 0.05 eV per atom and volumes by 1.5% on average. Its competing phases and elements may have used any of our builds. Put on one zero, their energies agreed within 0.13 meV per atom in nine of ten, but about one magnetic run in fifty ended in another state."}, "notes": ["A learned potential took the relaxation's first steps, and DFT finished it. No distortion of lower symmetry was looked for, except any that an order of spins or orbitals brings, so the crystal may be unstable against one.", "The hull is built from a list of measured and predicted phases of these elements, in the same method. Most of those were relaxed by a learned potential and then loosely by DFT, which in a few left the potential's cell as it was.", "In our tests the cohesive energies of 22 transition metals missed by 0.4 eV per atom on average, and a compound carries its elements' errors in proportion.", "The states at the Fermi level are averaged over about 0.1 eV.", "A label such as Pd1 counts that element's sites, in the structure's order.", "The formation energy is relative to hcp Mg, fcc Pd (ferromagnetic in r²SCAN, unlike the real metal; the moments lower that metal by about 10 meV per Pd atom) and tetragonal In."], "structure": {"cell": {"a": 5.646, "c": 4.539}, "sites": [["Mg", "1a", 0, 0, 0], ["Pd", "3j", 0.5013, 0.4987, 0], ["Pd", "3k", 0.8336, 0.1664, 0.5], ["In", "1d", "1/3", "2/3", 0.5]], "relaxed_in": "r²SCAN", "before_relaxation": {"source": "a calculated one from the Alexandria database", "space_group": "P-6m2", "cell": {"a": 5.695, "c": 4.586}, "sites": [["Mg", "1a", 0, 0, 0], ["Pd", "3j", 0.5016, 0.4984, 0], ["Pd", "3k", 0.8335, 0.1665, 0.5], ["In", "1d", "1/3", "2/3", 0.5]]}}, "values": {"formation_energy_eV_per_atom": -0.463, "energy_above_hull_meV_per_atom": 24, "cohesive_energy_eV_per_atom": 4.05, "band_gap_eV": 0.0, "states_at_fermi_level_per_eV_per_atom": 0.85, "unenhanced_sommerfeld_coefficient_mJ_per_K2_per_mol_of_atoms": 2.02, "density_g_per_cm3": 10.31, "volume_Å3_per_atom": 15.66, "magnetic_order": "none", "dimensions_of_bonding": 3, "is_polar": false, "nearest_neighbours_Å": {"Mg–Pd": 2.79, "Pd–Pd": 2.79, "Pd–In": 2.8}, "neighbours": {"Mg": "12 Pd (6 at 2.79 and 6 at 2.82 Å) [anticuboctahedron]", "Pd1": "8 Pd (4 at 2.79, 2 at 2.80 and 2 at 2.84 Å), 2 In at 2.80 Å and 2 Mg at 2.82 Å [anticuboctahedron]", "Pd2": "8 Pd (4 at 2.79, 2 at 2.82 and 2 at 2.83 Å), 2 Mg at 2.79 Å and 2 In at 2.82 Å [anticuboctahedron]", "In": "12 Pd (6 at 2.80 and 6 at 2.82 Å) [anticuboctahedron]"}, "shortest_distances_of_other_pairs_Å": {"Mg–In": 3.97}, "lowest_mixture_of_other_formulas": [{"formula": "Pd3In", "space_group": "I4/mmm", "share_of_atoms": 0.5, "formation_energy_eV_per_atom": -0.503, "structure_is_from": "the Materials Project"}, {"formula": "MgPd3", "space_group": "I4/mmm", "share_of_atoms": 0.5, "formation_energy_eV_per_atom": -0.471, "structure_is_from": "the Materials Project"}], "energy_above_that_mixture_meV_per_atom": 24}, "notes_on_the_results": {"notes": ["Another structure of this formula, one from OQMD in space group I4mm, lies 17 meV per atom below the crystal. That structure has a formation energy of −0.480 eV per atom and 15.6 Å³ per atom, and is listed with 8 atoms in its primitive cell. On its own mesh of k-points, that structure's gap is zero in r²SCAN.", "No lower state came from starting with parallel or opposed spins."]}, "run_times": {"relaxation_and_ground_state": ["The learned potential PET-MAD, first guess at the structure, which DFT may not use (8 atoms): 14 s on 4 vCPUs (AMD EPYC).", "r²SCAN single point, 10 runs (8 atoms): from 12 s (384 k-points, light settings) to 34 s (392 k-points, spin-polarised, light settings) on 4 vCPUs, summing to 3.4 min.", "r²SCAN single point, 3 runs (spin-polarised, light settings): from 12 s (16 atoms, 196 k-points) to 19 s (16 atoms, 192 k-points) on 16 vCPUs (AMD EPYC), summing to 44 s.", "r²SCAN relaxation (8 atoms, 392 k-points, 5 steps): 26 s on 4 vCPUs (AMD EPYC).", "r²SCAN single point with band energies (8 atoms, 441 k-points, bands at 166 k-points): 34 s on 4 vCPUs (AMD EPYC).", "Together these used 30 vCPU-minutes."]}}